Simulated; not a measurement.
{"formula": "RbY(SeO3)2", "space_group": "Pnma", "property": "refractive index and optical absorption", "method": {"name": "r²SCAN by independent particles, moved to HSE06's gap, without excitons, local fields, phonons or spin–orbit coupling", "program": "dft", "known_error": "In our tests on 54 crystals with direct gaps over 1.2 eV, it missed the refractive index measured below the gap by 3% on average, while Abbe numbers were about a quarter too high, and absorption near the edge was often only half the measured."}, "notes": ["Local fields, which are strong in a molecule or a molecular ion, would lower the index most along its bonds, and can halve the birefringence.", "The remaining notes are on the crystal's structure and ground state.", "The gap in r²SCAN is typically 20 to 30% too narrow, by our tests."], "structure": {"cell": {"a": 13.838, "b": 5.78, "c": 8.812}, "sites": [["Rb", "4c", 0.1265, 0.25, 0.009], ["Y", "4c", 0.399, 0.25, 0.1904], ["Se", "4c", 0.2028, 0.25, 0.4824], ["Se", "4c", 0.4379, 0.25, 0.7856], ["O", "4c", 0.3191, 0.25, 0.4172], ["O", "4c", 0.4749, 0.25, 0.9677], ["O", "8d", -0.0001, 0.5216, 0.2122], ["O", "8d", 0.205, 0.0211, 0.6029]], "relaxed_in": "r²SCAN", "starting_structure": "a measured one from the Crystallography Open Database"}, "values": {"refractive_index_at_long_wavelengths": 1.74, "electronic_permittivity": 3.03, "refractive_index_at_589_nm": 1.77, "refractive_index_at_589_nm_by_polarisation": {"along a": 1.71, "along b": 1.82, "along c": 1.78}, "birefringence_at_long_wavelengths": 0.102, "birefringence_at_589_nm": 0.11, "abbe_number": 41, "onset_of_direct_absorption_at_1_per_μm_eV": 5.96, "onset_above_band_gap_eV": 0.22, "onset_of_direct_absorption_at_10_per_μm_eV": 6.11, "direct_absorption_at_589_nm_per_μm": 0, "efficiency_of_an_ideal_solar_cell_0.5_μm_thick_by_direct_absorption_percent": 0.0}, "ground_state": {"method": "r²SCAN", "program": "dft", "energy_above_hull_meV_per_atom": 0, "magnetic_order": "none"}, "notes_on_the_results": {"notes": ["Every transition is moved up by 0.97 eV, which makes the least direct gap 5.78 eV, as in HSE06. The band gap in HSE06 is 5.74 eV, and without phonons nothing is absorbed between the two.", "The transition across r²SCAN's least direct gap, at Γ, is forbidden or nearly so: its Kane energy 2|p|²/m is under 0.01 eV. The first transition at that point whose mean Kane energy is 1 eV or more lies 0.54 eV higher.", "Some polarisation reaches 1 per μm at 5.91 eV, and at 6.04 eV all of them do, a spread of 0.13 eV. By axis, it is first reached at 6.04 eV along a, 5.91 eV along b and 6.02 eV along c.", "Up to 13 eV, the mean ε₂, smoothed by 0.1 eV, has peaks of 2.9 at 7.1 eV, 3.6 at 8.1 eV and 3.1 at 12.6 eV.", "The onsets share the error of HSE06's gap. In our tests on crystals other than halides to which it gave 4 to 6 eV, HSE06 missed 14 measured band gaps by 0.4 eV on average, nearly always too narrow, and 28 edges of absorption by as much, either way."]}, "run_times": {"this_property": ["HSE06 single point with band energies (40 atoms, 8 k-points, bands at 5 k-points): 37 s on 16 vCPUs (AMD EPYC).", "r²SCAN single point with independent-particle optics (40 atoms, 30 k-points, 336 bands, k·p interpolation between the k-points): 87 s on 16 vCPUs (AMD EPYC).", "r²SCAN single point with independent-particle optics (40 atoms, 30 k-points, 1 k-point for the optics, 104 empty bands): 31 s on 16 vCPUs (AMD EPYC).", "Together these used 41 vCPU-minutes."]}}